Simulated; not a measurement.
{"formula": "VO2", "space_group": "Pnma", "property": "lattice thermal conductivity", "of": {"temperature_K": 300}, "method": {"name": "harmonic phonons by finite displacements in r²SCAN+U", "program": "Our DFT code for the forces and phonopy 4.13 for the interpolation, with our own scripts for the force constants and sums", "known_error": "In our tests of r²SCAN, 11 of 136 crystals with a measured structure had an imaginary mode, and in 7 crystals whose lowest mode was at 20i to 73i cm⁻¹, VASP's lay within 9 cm⁻¹ of it."}, "notes": ["The electrons are smeared by 0.15 eV, which weakens any anomaly that comes from the Fermi surface.", "r²SCAN can invent an imaginary mode in a magnetic metal: in our test it gave a stable ferromagnet (hcp Co) a large one, in two programs.", "The k-points can move a metal's low modes far: in our tests a denser mesh raised one by half in one metal, and made a large imaginary one real in another.", "The spectrum is that of this magnetic state, and weak moments that the real metal lacks could hide an instability.", "The remaining notes are on the crystal's structure and ground state.", "A real form can lie above another if it is made at high pressure or temperature. DFT can also misrank two forms, as r²SCAN puts rutile above anatase, and hcp Co above bcc.", "r²SCAN+U can choose the wrong magnetic order, or give one to a crystal that really has none.", "A U can give moments to a compound with one d electron that really has none, as it does the metal SrVO₃, and VO₂, whose ions really pair."], "caution": "Some of these results are doubtful; see the notes after them.", "structure": {"cell": {"a": 9.379, "b": 2.85, "c": 4.795}, "sites": [["V", "4c", 0.1368, 0.25, 0.0767], ["O", "4c", 0.2691, 0.25, 0.3664], ["O", "4c", 0.4735, 0.25, 0.7109]], "relaxed_in": "r²SCAN+U (U = 1 eV on V)", "starting_structure": "a measured one from the Crystallography Open Database"}, "values": {"conductivity_W_per_m_K": null}, "ground_state": {"method": "r²SCAN+U", "program": "our DFT code", "energy_above_hull_meV_per_atom": 81, "magnetic_order": "ferromagnetic"}, "notes_on_the_results": {"notes": ["No conductivity was calculated, since the Boltzmann equation needs every phonon to be real.", "The imaginary modes weren't calculated again with more k-points, although too few can make one where the bands are steep.", "There are imaginary modes at 3 of the 9 wavevectors that were calculated. The lowest calculated mode is 176i cm⁻¹ at Γ. It has 84% of its kinetic energy on V and 16% on O, and moves the atoms mostly along b. V moves furthest. So the crystal, as calculated, would distort at 0 K, unless zero-point motion prevents it. Heat can make such a structure stable, which harmonic phonons can't show.", "The remaining notes are on the crystal's structure and ground state.", "Started from a learned potential's guess instead, DFT relaxes the crystal into another form, with space group Pnma and 10.74 Å³ per atom, which is 27 meV per atom lower.", "The crystal lies 81 meV per atom above another structure of this formula, one from our own calculations in space group P2_1/c.", "Another structure of this formula, a measured one (COD 3000344) in space group P2_1/c, lies 72 meV per atom below the crystal.", "The crystal comes out as a metal with its U, which suits insulators: a U favours moments, and an order of charges or orbitals that would open a gap can be missed."]}, "run_times": {"this_property": ["Our DFT code, r²SCAN+U single point, 69 runs (spin-polarised): from 12 s (12 atoms, 512 k-points) to 5.5 min (48 atoms, 128 k-points) on 16 vCPUs, summing to 2.7 h.", "phonopy, phonon spectrum and thermal properties from given force constants (12 atoms): 3 s on 4 vCPUs (AMD EPYC).", "phonopy, phonon density of states from given force constants (12 atoms): 2 s on 4 vCPUs (AMD EPYC).", "Together these used 43 vCPU-hours."]}}